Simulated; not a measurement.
{"formula": "Li4GeO4", "space_group": "Cmcm", "property": "point defect", "of": {"defect": "F on O's site", "site": ["O", "8f", 0, 0.2042, 0.5067]}, "method": {"name": "r²SCAN supercell at one k-point, searched from several starting structures in PBEsol, corrected for its size, and set against HSE06's band edges", "program": "VASP 6.6.1, with our DFT code for the band edges and the permittivity, and pydefect 0.10.1 for the correction"}, "notes": ["The remaining notes are on the crystal's structure and ground state.", "The gap in r²SCAN is typically 20 to 30% too narrow, by our tests."], "caution": "Some of these results are doubtful; see the notes after them.", "structure": {"cell": {"a": 7.754, "b": 7.307, "c": 6.038}, "sites": [["Li", "8e", 0.1612, 0, 0], ["Li", "8g", 0.1474, 0.2721, 0.25], ["Ge", "4c", 0, 0.6601, 0.25], ["O", "8f", 0, 0.2042, 0.5067], ["O", "8g", 0.1951, 0.5366, 0.25]], "relaxed_in": "r²SCAN", "starting_structure": "a measured one from the Crystallography Open Database"}, "values": {"host_band_gap_eV": 6.19, "stable_charges": [1, 0, -1], "transition_levels": [{"charges": "+1/0", "above_valence_band_eV": 4.29, "below_conduction_band_eV": 1.9}, {"charges": "0/-1", "above_valence_band_eV": 4.49, "below_conduction_band_eV": 1.7}], "formation_energy_with_fermi_level_at_valence_band_top_eV": {"+1": -1.94, "0": 2.36, "-1": 6.84}, "formation_energy_with_fermi_level_in_mid_gap_eV": 1.16, "growth_for_these_energies": {"favours_the_defect": "most", "chemical_potentials_from_elements_at_0_K_eV": {"F": -4.61, "O": -3.1}, "in_equilibrium_with": ["elemental Ge", "solid LiF from the Materials Project"]}, "unpaired_electrons": {"+1": 0, "0": 1, "-1": 0}, "capture_of_a_carrier": {"charge_before": 0, "captures": "hole", "zero_phonon_line_eV": 4.29, "relaxation_energy_eV": 2.07, "mean_phonon_energy_meV": 57, "huang_rhys_factor": 36.4, "classical_barrier_to_nonradiative_capture_eV": 0.6, "emission_peak_if_radiative_eV": 2.22, "emission_width_at_300_K_eV": 0.9}}, "ground_state": {"method": "r²SCAN", "program": "our DFT code", "energy_above_hull_meV_per_atom": 0, "magnetic_order": "none"}, "notes_on_the_results": {"notes": ["Charges from +1 to −1 were calculated, in a supercell of 72 atoms whose images lie 9.5 Å apart. There, at one mean-value k-point, away from Γ, VASP relaxed 13 defect structures with PBEsol, and then, with r²SCAN, the best at each charge that the defect held. A relaxation stops, often at its first step in the second functional, once it is predicted to gain under 4 meV more in the first or 8 meV in the second, and that gain is counted. One that runs out of steps may have up to 50 meV left. The size correction (after Kumagai and Oba) uses a static permittivity of 6.5 to 7.4 by axis. Of two sites it is on the one that is lowest at a charge of +1, by 0.10 eV in PBEsol. Its other charges were started only there, and on another site its levels may differ.", "Aligned by the mean electrostatic potential, HSE06's valence-band top lies 0.83 eV below r²SCAN's, and its conduction-band bottom 0.31 eV above r²SCAN's, whose gap is 5.05 eV with the supercell's settings. Unless it is said below, a deep level stays put while those edges move, so its depth changes by that edge's shift.", "At a charge of +1, it has 1 Ge at 1.94 Å and 4 Li at 2.07 to 2.16 Å, where O had 1 Ge at 1.77 Å and 4 Li at 1.95 to 1.99 Å. At a charge of 0, with one unpaired electron and 57% of the atoms' spin on one Ge and one O, it has 4 Li at 1.85 to 1.88 Å, where O had 1 Ge at 1.77 Å and 4 Li at 1.95 to 1.99 Å (of which 1 Ge is now 2.42 Å away), and lies 0.6 Å off the site. At a charge of −1, it has 4 Li at 1.77 to 1.81 Å, where O had 1 Ge at 1.77 Å and 4 Li at 1.95 to 1.99 Å (of which 1 Ge is now 2.78 Å away), and lies 1.1 Å off the site.", "At a charge of 0 the defect can capture a hole from the valence-band top, which frees 4.29 eV. The atoms then move, by 3.2 amu^½ Å in mass-weighted distance, and give 2.07 eV to phonons, so the emission peaks at 2.22 eV. Of that relaxation, 0.42 eV is the correction for the cell's size, mostly for the ions' polarisation beyond it. The motion and its forces are only those within the cell. By the forces that set off that motion, the phonons' mean energy is 57 meV, and so the Huang–Rhys factor is 36. That makes the band 0.81 eV wide at half its height in the cold, and 0.90 eV at 300 K. The two states' parabolas cross 0.60 eV up, which is the classical barrier to capture without light. Any error in HSE06's gap passes into these energies. Stiff modes rule the phonons' mean energy, so the Huang–Rhys factor is a lower bound. The hole is taken from its band's edge, though by this method it first traps itself in this crystal, by 0.81 eV, which would lower the zero-phonon line by as much. In our tests in GaN, this method's emission peaks were 0.15 to 0.9 eV too low.", "F₂ and O₂ are taken as no richer than at 1000 K and 1 bar, and all else is at 0 K. With the Fermi level less than 1.94 eV above the valence-band top its energy is below zero, so it would form until it had pushed the Fermi level back.", "The charge 0 is stable by only 0.10 eV, which is within this method's error, so it may not be stable at all. Only the nearest neighbours are listed, so longer bonds may be left out. HSE06 often makes so wide a gap too narrow, by a few tenths of an eV or, in the widest, by over 2 eV, so levels may lie further from one edge or both than is given, and one just inside the true gap may be missed. The edges' error also passes into the formation energies of charged states, and of those with a shallow or localised carrier.", "The remaining notes are on the crystal's structure and ground state.", "Learned potentials relaxed some other structures of this formula and put them higher, and DFT didn't calculate them, so one may still be lower."], "on_the_method": {"known_error": "Twenty donors' levels were 0.15 eV from measured ones on average, but the seven deeper than 0.1 eV were 0.4 off and the worst 1.4; formation energies were 0.5 eV off for Schottky and Frenkel pairs, nearly all in halides, and a like calculation of neutral oxygen vacancies was 0.8 eV off."}}, "run_times": {"this_property": ["Our DFT code, r²SCAN single point (18 atoms, 60 k-points): 8 s on 4 vCPUs (Intel Xeon 6975P-C).", "Our DFT code, HSE06 single point (18 atoms, 32 k-points): 9 s on 16 vCPUs (AMD EPYC 9R45).", "Our DFT code, r²SCAN single point with band energies (18 atoms, 108 k-points, bands at 4 k-points): 9 s on 4 vCPUs (Intel Xeon 6975P-C).", "Our DFT code, r²SCAN DFPT Γ-point phonons, permittivity and Born charges with their ground state (18 atoms, 60 k-points, further k-points of its own for the field's response): 24 s on 16 vCPUs (AMD EPYC).", "pydefect, finite-size charge corrections, 14 runs: 1 to 3 s each on 4 vCPUs, summing to 29 s.", "Its runs, timed or not, include those on the perfect crystal, and any on an element, but not those behind its hull of competing phases."]}}